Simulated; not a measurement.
{"material": "Si₀.₈₇₅Ge₀.₁₂₅/Si₀.₄₆₈₇₅Ge₀.₅₃₁₂₅ on Si₀.₈₄₃₇₅Ge₀.₁₅₆₂₅(110)", "family": "junctions of silicon, germanium and tin", "design": {"substrate": "Si0.84375Ge0.15625", "face": "110", "first": "Si0.875Ge0.125", "second": "Si0.46875Ge0.53125"}, "junction": "Si₀.₈₇₅Ge₀.₁₂₅/Si₀.₄₆₈₇₅Ge₀.₅₃₁₂₅ on Si₀.₈₄₃₇₅Ge₀.₁₅₆₂₅(110)", "substrate": "Si0.84375Ge0.15625", "face": "110", "method": "VASP. Each layer is strained to the substrate's lattice and relaxed in r²SCAN+rVV10. Its band edges are HSE06's, plus the shift that spin–orbit coupling gives the valence edge in r²SCAN. A superlattice of the two, relaxed in r²SCAN, lines them up. An alloy's conduction edge is the centre of its lowest unfolded valley. Its valence edge comes from the centre of its cell's three top levels, split again by the standard three-band formula, with its parents' calculated splitting under this strain and the cell's own strength of spin–orbit coupling.", "check_against_measurements": {"summary": "Against 19 measured junctions on (001), the barrier for holes missed by 0.10 eV on average, which passed narrowly. Most were measured by only one laboratory each, 17 have pure silicon as one side, and only three differ in tin, by up to 10%. The four barriers for electrons all join silicon to alloys with at most 35% germanium, so those in germanium-rich or tin alloys are unchecked, as are junctions of germanium with its tin alloys, the (110) face and the gaps.", "properties": {"barrier for holes": {"bar": "met", "least_change_taken_as_resolved": "0.2 eV"}, "barrier for electrons": {"bar": "missed, with only four measured junctions against the six needed, though those were 0.05 eV off on average", "least_change_taken_as_resolved": "0.2 eV"}}}, "limits": "The atoms are at rest and the interfaces abrupt. Each layer is taken as coherent and uniform, whether or not it could be grown so. This method's gaps are mostly too small, by up to about 0.3 eV in cubic III–V compounds, 0.5 in cubic II–VI ones and 0.9 in ZnO, so it can close a narrow gap that is really open. Against the centre of the top levels in cells of 256 atoms, in r²SCAN without spin–orbit coupling, an alloy's valence edge was mostly within 0.04 eV, but up to 0.12 too low in alloys of very unlike anions, whose highest, partly localised level lay up to 0.18 above it. The small cell also mixes the valleys, so the conduction edge can lie 0.3 eV above the cell's lowest level, and is then uncertain by about 0.1.", "definition": "A barrier is the step in energy that a carrier meets in passing from the first layer into the second, as the mean of the superlattice's two interfaces. For electrons it is the second layer's conduction edge less the first's, and for holes the first layer's valence edge less the second's.", "barriers_eV": {"HSE06": {"electrons": 0.127, "holes": -0.396}, "HSE06 with spin–orbit coupling": {"electrons": 0.127, "holes": -0.421}}, "alignment_as_calculated": "of type II, with electrons in the first layer and holes in the second, whose edges lie 0.65 eV apart, though its smaller barrier is near enough to zero for the method's error to change the type", "first_layer": {"material": "Si0.875Ge0.125", "cell": "one special quasirandom structure of 32 atoms", "unstrained_a_by_Vegards_law_A": 5.459, "mean_strain_in_plane_percent": 0.13, "strain_along_growth_axis_percent": -0.17, "mean_tensile_stress_in_plane_GPa": 0.4, "mean_bond_lengths_A": {"Ge–Ge": 2.43, "Si–Ge": 2.389, "Si–Si": 2.356}, "band_gap_eV": {"HSE06": 1.095, "HSE06 with spin–orbit coupling": 1.072}, "HSE06_valleys_above_conduction_edge_eV": {"Δ": [0.0, 0.0, 0.01], "X": [0.08, 0.12, 0.09], "L": [0.9, 0.9, 0.95, 0.93], "Γ": [2.09]}, "splitting_of_top_two_valence_bands_from_its_parents_under_this_strain_eV": 0.011, "small_cells_own_highest_level_above_the_valence_edge_eV": 0.004, "structure_before_relaxing": {"cell_A": [[7.73, 0.0, 0.0], [0.0, 10.932, 0.0], [0.0, 0.0, 7.714]], "symbols": ["Si", "Si", "Si", "Si", "Si", "Si", "Si", "Ge", "Si", "Si", "Si", "Si", "Si", "Ge", "Si", "Ge", "Si", "Si", "Si", "Si", "Si", "Si", "Si", "Si", "Si", "Si", "Si", "Si", "Si", "Si", "Ge", "Si"], "positions_A": [[0.0, 0.0, 0.964], [0.0, 1.366, 2.893], [1.933, 2.733, 2.893], [1.933, 4.1, 0.964], [0.0, 0.0, 4.821], [0.0, 1.366, 6.75], [1.933, 2.733, 6.75], [1.933, 4.1, 4.821], [0.0, 5.466, 0.964], [0.0, 6.832, 2.893], [1.933, 8.199, 2.893], [1.933, 9.566, 0.964], [0.0, 5.466, 4.821], [0.0, 6.832, 6.75], [1.933, 8.199, 6.75], [1.933, 9.566, 4.821], [3.865, 0.0, 0.964], [3.865, 1.366, 2.893], [5.798, 2.733, 2.893], [5.798, 4.1, 0.964], [3.865, 0.0, 4.821], [3.865, 1.366, 6.75], [5.798, 2.733, 6.75], [5.798, 4.1, 4.821], [3.865, 5.466, 0.964], [3.865, 6.832, 2.893], [5.798, 8.199, 2.893], [5.798, 9.566, 0.964], [3.865, 5.466, 4.821], [3.865, 6.832, 6.75], [5.798, 8.199, 6.75], [5.798, 9.566, 4.821]]}, "structure_after_relaxing": {"cell_A": [[7.73, 0.0, 0.0], [0.0, 10.932, 0.0], [0.0, 0.0, 7.707]], "symbols": ["Si", "Si", "Si", "Si", "Si", "Si", "Si", "Ge", "Si", "Si", "Si", "Si", "Si", "Ge", "Si", "Ge", "Si", "Si", "Si", "Si", "Si", "Si", "Si", "Si", "Si", "Si", "Si", "Si", "Si", "Si", "Ge", "Si"], "positions_A": [[0.0, -0.003, 0.967], [-0.004, 1.372, 2.883], [1.936, 2.707, 2.866], [1.936, 4.089, 0.971], [-0.02, 0.024, 4.813], [-0.007, 1.367, 6.751], [1.932, 2.712, 6.767], [1.936, 4.09, 4.81], [-0.001, 5.434, 0.992], [-0.007, 6.834, 2.883], [1.933, 8.177, 2.866], [1.937, 9.569, 0.968], [-0.02, 5.46, 4.789], [0.018, 6.812, 6.751], [1.956, 8.197, 6.767], [1.937, 9.571, 4.813], [3.866, 0.003, 0.971], [3.869, 1.373, 2.883], [5.794, 2.733, 2.886], [5.794, 4.096, 0.967], [3.886, 0.029, 4.809], [3.873, 1.368, 6.751], [5.798, 2.738, 6.748], [5.793, 4.098, 4.813], [3.865, 5.455, 0.968], [3.872, 6.834, 2.883], [5.797, 8.204, 2.886], [5.795, 9.591, 0.991], [3.884, 5.481, 4.813], [3.848, 6.814, 6.751], [5.771, 8.226, 6.747], [5.795, 9.593, 4.789]]}}, "second_layer": {"material": "Si0.46875Ge0.53125", "cell": "one special quasirandom structure of 32 atoms", "unstrained_a_by_Vegards_law_A": 5.548, "mean_strain_in_plane_percent": -1.48, "strain_along_growth_axis_percent": 0.47, "mean_tensile_stress_in_plane_GPa": -2.8, "mean_bond_lengths_A": {"Ge–Ge": 2.421, "Si–Ge": 2.379, "Si–Si": 2.344}, "band_gap_eV": {"HSE06": 0.826, "HSE06 with spin–orbit coupling": 0.777}, "HSE06_valleys_above_conduction_edge_eV": {"Δ": [0.16, 0.16, 0.0], "X": [0.28, 0.27, 0.05], "L": [0.73, 0.73, 0.49, 0.51], "Γ": [1.66]}, "splitting_of_top_two_valence_bands_from_its_parents_under_this_strain_eV": 0.087, "small_cells_own_highest_level_above_the_valence_edge_eV": -0.007, "structure_before_relaxing": {"cell_A": [[7.73, 0.0, 0.0], [0.0, 10.932, 0.0], [0.0, 0.0, 7.916]], "symbols": ["Ge", "Ge", "Ge", "Ge", "Ge", "Si", "Si", "Si", "Si", "Si", "Si", "Ge", "Si", "Ge", "Si", "Si", "Ge", "Si", "Ge", "Ge", "Ge", "Ge", "Ge", "Si", "Si", "Ge", "Ge", "Ge", "Si", "Si", "Ge", "Si"], "positions_A": [[0.0, 0.0, 0.99], [0.0, 1.366, 2.969], [1.933, 2.733, 2.969], [1.933, 4.1, 0.99], [0.0, 0.0, 4.948], [0.0, 1.366, 6.927], [1.933, 2.733, 6.927], [1.933, 4.1, 4.948], [0.0, 5.466, 0.99], [0.0, 6.832, 2.969], [1.933, 8.199, 2.969], [1.933, 9.566, 0.99], [0.0, 5.466, 4.948], [0.0, 6.832, 6.927], [1.933, 8.199, 6.927], [1.933, 9.566, 4.948], [3.865, 0.0, 0.99], [3.865, 1.366, 2.969], [5.798, 2.733, 2.969], [5.798, 4.1, 0.99], [3.865, 0.0, 4.948], [3.865, 1.366, 6.927], [5.798, 2.733, 6.927], [5.798, 4.1, 4.948], [3.865, 5.466, 0.99], [3.865, 6.832, 2.969], [5.798, 8.199, 2.969], [5.798, 9.566, 0.99], [3.865, 5.466, 4.948], [3.865, 6.832, 6.927], [5.798, 8.199, 6.927], [5.798, 9.566, 4.948]]}, "structure_after_relaxing": {"cell_A": [[7.73, 0.0, 0.0], [0.0, 10.932, 0.0], [0.0, 0.0, 7.883]], "symbols": ["Ge", "Ge", "Ge", "Ge", "Ge", "Si", "Si", "Si", "Si", "Si", "Si", "Ge", "Si", "Ge", "Si", "Si", "Ge", "Si", "Ge", "Ge", "Ge", "Ge", "Ge", "Si", "Si", "Ge", "Ge", "Ge", "Si", "Si", "Ge", "Si"], "positions_A": [[0.015, 0.031, 0.95], [0.004, 1.362, 2.971], [1.962, 2.762, 2.986], [1.931, 4.111, 0.958], [0.012, -0.027, 4.962], [0.029, 1.385, 6.88], [1.905, 2.761, 6.868], [1.931, 4.111, 4.952], [0.012, 5.504, 1.01], [0.03, 6.8, 2.971], [1.906, 8.185, 2.986], [1.933, 9.503, 0.985], [0.01, 5.452, 4.904], [0.026, 6.804, 6.884], [1.96, 8.185, 6.868], [1.933, 9.507, 4.927], [3.852, 0.031, 1.012], [3.86, 1.365, 2.972], [5.767, 2.762, 2.987], [5.797, 4.147, 0.985], [3.854, -0.026, 4.9], [3.836, 1.385, 6.881], [5.828, 2.762, 6.868], [5.797, 4.143, 4.928], [3.852, 5.504, 0.955], [3.835, 6.798, 2.971], [5.828, 8.185, 2.987], [5.798, 9.555, 0.982], [3.853, 5.452, 4.959], [3.839, 6.805, 6.884], [5.767, 8.186, 6.867], [5.798, 9.555, 4.931]]}}, "superlattice_before_relaxing": {"cell_A": [[7.73, 0.0, 0.0], [0.0, 10.932, 0.0], [0.0, 0.0, 31.18]], "symbols": ["Si", "Si", "Si", "Si", "Si", "Si", "Si", "Ge", "Si", "Si", "Si", "Si", "Si", "Ge", "Si", "Ge", "Si", "Si", "Si", "Si", "Si", "Si", "Si", "Si", "Si", "Si", "Si", "Si", "Si", "Si", "Ge", "Si", "Si", "Si", "Si", "Si", "Si", "Si", "Si", "Ge", "Si", "Si", "Si", "Si", "Si", "Ge", "Si", "Ge", "Si", "Si", "Si", "Si", "Si", "Si", "Si", "Si", "Si", "Si", "Si", "Si", "Si", "Si", "Ge", "Si", "Ge", "Ge", "Ge", "Ge", "Ge", "Si", "Si", "Si", "Si", "Si", "Si", "Ge", "Si", "Ge", "Si", "Si", "Ge", "Si", "Ge", "Ge", "Ge", "Ge", "Ge", "Si", "Si", "Ge", "Ge", "Ge", "Si", "Si", "Ge", "Si", "Ge", "Ge", "Ge", "Ge", "Ge", "Si", "Si", "Si", "Si", "Si", "Si", "Ge", "Si", "Ge", "Si", "Si", "Ge", "Si", "Ge", "Ge", "Ge", "Ge", "Ge", "Si", "Si", "Ge", "Ge", "Ge", "Si", "Si", "Ge", "Si"], "positions_A": [[0.0, 10.929, 0.967], [7.727, 1.372, 2.883], [1.936, 2.707, 2.866], [1.936, 4.089, 0.971], [7.711, 0.024, 4.813], [7.723, 1.367, 6.751], [1.932, 2.712, 6.767], [1.936, 4.09, 4.81], [7.729, 5.434, 0.992], [7.723, 6.834, 2.883], [1.933, 8.177, 2.866], [1.937, 9.569, 0.968], [7.71, 5.46, 4.789], [0.018, 6.812, 6.751], [1.956, 8.197, 6.767], [1.937, 9.571, 4.813], [3.866, 0.003, 0.971], [3.869, 1.373, 2.883], [5.794, 2.733, 2.886], [5.794, 4.096, 0.967], [3.886, 0.029, 4.809], [3.873, 1.368, 6.751], [5.798, 2.738, 6.748], [5.793, 4.098, 4.813], [3.865, 5.455, 0.968], [3.872, 6.834, 2.883], [5.797, 8.204, 2.886], [5.795, 9.591, 0.991], [3.884, 5.481, 4.813], [3.848, 6.814, 6.751], [5.771, 8.226, 6.747], [5.795, 9.593, 4.789], [0.0, 10.929, 8.674], [7.727, 1.372, 10.59], [1.936, 2.707, 10.573], [1.936, 4.089, 8.678], [7.711, 0.024, 12.52], [7.723, 1.367, 14.458], [1.932, 2.712, 14.474], [1.936, 4.09, 12.517], [7.729, 5.434, 8.699], [7.723, 6.834, 10.59], [1.933, 8.177, 10.574], [1.937, 9.569, 8.675], [7.71, 5.46, 12.496], [0.018, 6.812, 14.458], [1.956, 8.197, 14.474], [1.937, 9.571, 12.52], [3.866, 0.003, 8.678], [3.869, 1.373, 10.59], [5.794, 2.733, 10.593], [5.794, 4.096, 8.674], [3.886, 0.029, 12.517], [3.873, 1.368, 14.458], [5.798, 2.738, 14.455], [5.793, 4.098, 12.52], [3.865, 5.455, 8.675], [3.872, 6.834, 10.59], [5.797, 8.204, 10.593], [5.795, 9.591, 8.698], [3.884, 5.481, 12.52], [3.848, 6.814, 14.458], [5.771, 8.226, 14.454], [5.795, 9.593, 12.496], [0.015, 0.031, 16.364], [0.004, 1.362, 18.385], [1.962, 2.762, 18.401], [1.931, 4.111, 16.373], [0.012, 10.905, 20.376], [0.029, 1.385, 22.294], [1.905, 2.761, 22.282], [1.931, 4.111, 20.366], [0.012, 5.504, 16.424], [0.03, 6.8, 18.385], [1.906, 8.185, 18.4], [1.933, 9.503, 16.4], [0.01, 5.452, 20.318], [0.026, 6.804, 22.298], [1.96, 8.185, 22.283], [1.933, 9.507, 20.341], [3.852, 0.031, 16.426], [3.86, 1.365, 18.386], [5.767, 2.762, 18.401], [5.797, 4.147, 16.4], [3.854, 10.906, 20.314], [3.836, 1.385, 22.295], [5.828, 2.762, 22.282], [5.797, 4.143, 20.342], [3.852, 5.504, 16.369], [3.835, 6.798, 18.385], [5.828, 8.185, 18.401], [5.798, 9.555, 16.396], [3.853, 5.452, 20.374], [3.839, 6.805, 22.298], [5.767, 8.186, 22.281], [5.798, 9.555, 20.345], [0.015, 0.031, 24.247], [0.004, 1.362, 26.268], [1.962, 2.762, 26.284], [1.931, 4.111, 24.256], [0.012, 10.905, 28.259], [0.029, 1.385, 30.177], [1.905, 2.761, 30.165], [1.931, 4.111, 28.249], [0.012, 5.504, 24.307], [0.03, 6.8, 26.269], [1.906, 8.185, 26.283], [1.933, 9.503, 24.283], [0.01, 5.452, 28.201], [0.026, 6.804, 30.181], [1.96, 8.185, 30.166], [1.933, 9.507, 28.224], [3.852, 0.031, 24.309], [3.86, 1.365, 26.269], [5.767, 2.762, 26.284], [5.797, 4.147, 24.283], [3.854, 10.906, 28.197], [3.836, 1.385, 30.178], [5.828, 2.762, 30.165], [5.797, 4.143, 28.225], [3.852, 5.504, 24.252], [3.835, 6.798, 26.268], [5.828, 8.185, 26.285], [5.798, 9.555, 24.279], [3.853, 5.452, 28.257], [3.839, 6.805, 30.181], [5.767, 8.186, 30.164], [5.798, 9.555, 28.228]]}, "superlattice_after_relaxing": {"cell_A": [[7.73, 0.0, 0.0], [0.0, 10.932, 0.0], [0.0, 0.0, 31.18]], "symbols": ["Si", "Si", "Si", "Si", "Si", "Si", "Si", "Ge", "Si", "Si", "Si", "Si", "Si", "Ge", "Si", "Ge", "Si", "Si", "Si", "Si", "Si", "Si", "Si", "Si", "Si", "Si", "Si", "Si", "Si", "Si", "Ge", "Si", "Si", "Si", "Si", "Si", "Si", "Si", "Si", "Ge", "Si", "Si", "Si", "Si", "Si", "Ge", "Si", "Ge", "Si", "Si", "Si", "Si", "Si", "Si", "Si", "Si", "Si", "Si", "Si", "Si", "Si", "Si", "Ge", "Si", "Ge", "Ge", "Ge", "Ge", "Ge", "Si", "Si", "Si", "Si", "Si", "Si", "Ge", "Si", "Ge", "Si", "Si", "Ge", "Si", "Ge", "Ge", "Ge", "Ge", "Ge", "Si", "Si", "Ge", "Ge", "Ge", "Si", "Si", "Ge", "Si", "Ge", "Ge", "Ge", "Ge", "Ge", "Si", "Si", "Si", "Si", "Si", "Si", "Ge", "Si", "Ge", "Si", "Si", "Ge", "Si", "Ge", "Ge", "Ge", "Ge", "Ge", "Si", "Si", "Ge", "Ge", "Ge", "Si", "Si", "Ge", "Si"], "positions_A": [[0.007, 10.927, 0.962], [7.726, 1.373, 2.873], [1.935, 2.705, 2.846], [1.931, 4.1, 0.959], [7.71, 0.029, 4.802], [7.723, 1.372, 6.737], [1.932, 2.716, 6.75], [1.936, 4.09, 4.79], [7.734, 5.452, 0.979], [7.724, 6.842, 2.874], [1.932, 8.178, 2.852], [1.934, 9.557, 0.944], [7.709, 5.459, 4.774], [0.019, 6.813, 6.737], [1.957, 8.2, 6.75], [1.937, 9.579, 4.796], [3.861, -0.02, 0.986], [3.87, 1.374, 2.876], [5.795, 2.737, 2.878], [5.798, 4.125, 0.983], [3.886, 0.036, 4.803], [3.872, 1.374, 6.742], [5.798, 2.742, 6.737], [5.793, 4.097, 4.804], [3.859, 5.462, 0.959], [3.871, 6.841, 2.872], [5.798, 8.21, 2.872], [5.799, 9.585, 0.969], [3.885, 5.482, 4.798], [3.847, 6.816, 6.735], [5.771, 8.227, 6.73], [5.794, 9.599, 4.774], [0.0, 10.931, 8.654], [7.727, 1.373, 10.566], [1.935, 2.707, 10.551], [1.935, 4.093, 8.66], [7.709, 0.025, 12.493], [7.723, 1.392, 14.404], [1.931, 2.714, 14.431], [1.935, 4.099, 12.487], [7.729, 5.438, 8.689], [7.724, 6.84, 10.582], [1.933, 8.183, 10.562], [1.937, 9.571, 8.659], [7.708, 5.461, 12.486], [0.016, 6.811, 14.453], [1.957, 8.179, 14.449], [1.936, 9.577, 12.512], [3.866, 0.005, 8.663], [3.868, 1.374, 10.573], [5.794, 2.733, 10.572], [5.794, 4.1, 8.66], [3.886, 0.031, 12.499], [3.872, 1.392, 14.419], [5.799, 2.746, 14.414], [5.793, 4.103, 12.49], [3.864, 5.459, 8.661], [3.871, 6.841, 10.575], [5.797, 8.209, 10.574], [5.795, 9.595, 8.679], [3.885, 5.479, 12.498], [3.847, 6.812, 14.434], [5.768, 8.21, 14.414], [5.794, 9.598, 12.474], [0.007, 0.034, 16.368], [0.005, 1.364, 18.394], [1.963, 2.766, 18.42], [1.937, 4.1, 16.383], [0.013, 10.9, 20.386], [0.029, 1.381, 22.308], [1.905, 2.758, 22.298], [1.931, 4.112, 20.385], [0.006, 5.485, 16.437], [0.031, 6.789, 18.394], [1.906, 8.182, 18.414], [1.938, 9.517, 16.424], [0.011, 5.453, 20.332], [0.025, 6.802, 22.312], [1.96, 8.18, 22.3], [1.933, 9.498, 20.358], [3.857, 0.057, 16.407], [3.859, 1.365, 18.39], [5.766, 2.762, 18.408], [5.793, 4.117, 16.381], [3.854, 10.899, 20.318], [3.837, 1.381, 22.303], [5.829, 2.761, 22.291], [5.798, 4.144, 20.35], [3.859, 5.496, 16.378], [3.834, 6.79, 18.396], [5.827, 8.176, 18.415], [5.792, 9.561, 16.42], [3.853, 5.451, 20.388], [3.839, 6.801, 22.314], [5.767, 8.182, 22.299], [5.799, 9.547, 20.359], [0.014, 0.029, 24.267], [0.004, 1.362, 26.293], [1.962, 2.764, 26.307], [1.932, 4.107, 24.274], [0.013, 10.904, 28.287], [0.029, 1.363, 30.232], [1.906, 2.759, 30.207], [1.932, 4.105, 28.279], [0.012, 5.499, 24.317], [0.031, 6.791, 26.278], [1.905, 8.178, 26.296], [1.934, 9.499, 24.299], [0.012, 5.451, 28.213], [0.027, 6.806, 30.187], [1.96, 8.202, 30.192], [1.934, 9.5, 28.235], [3.852, 0.03, 24.323], [3.86, 1.365, 26.286], [5.767, 2.764, 26.307], [5.797, 4.142, 24.298], [3.854, 10.904, 28.214], [3.837, 1.363, 30.217], [5.827, 2.758, 30.205], [5.797, 4.139, 28.256], [3.853, 5.5, 24.267], [3.835, 6.791, 26.284], [5.829, 8.178, 26.305], [5.798, 9.55, 24.299], [3.853, 5.454, 28.279], [3.839, 6.806, 30.206], [5.769, 8.2, 30.206], [5.799, 9.548, 28.25]]}, "run_times": ["r²SCAN+rVV10 relaxation of a strained layer in VASP, 2 runs (32 atoms): 744 to 1,099 s each on 16 vCPUs (AMD EPYC, Intel Xeon).", "r²SCAN and HSE06 levels of a strained layer in VASP, 2 runs (32 atoms): 740 to 1,881 s each on 16 vCPUs (AMD EPYC).", "r²SCAN levels of a strained layer, without and with spin–orbit coupling, in VASP, 2 runs (32 atoms): 450 to 714 s each on 16 vCPUs (AMD EPYC).", "r²SCAN relaxation of the superlattice in VASP (128 atoms): 992 s on 60 vCPUs (AMD EPYC)."]}